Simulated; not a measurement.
{"formula": "La2MoO6", "space_group": "I4_1/acd", "property": "core-level shift in X-ray photoemission", "of": {"line": "Mo 3d", "reference": "molybdenum, in space group 229"}, "method": {"name": "r²SCAN without spin–orbit coupling, with a core electron taken out of one atom in a supercell of 288 atoms, and the valence electrons relaxed (ΔSCF). Our own script subtracts the reference crystal's result", "program": "VASP 6.6.1, with our DFT code and pydefect 0.10.1 for a charged supercell's images", "known_error": "In our tests on 16 lines of oxides with a gap, 11 shifts were 0.4 to 1.5 eV above the measured ones, by 1.1 on average, and the others, which were Ti's and those of the narrow-gap Bi₂O₂Se, were up to 0.8 below them."}, "notes": ["The hole leaves the supercell charged. The screening part includes a correction of +0.15 eV for its periodic images, with the electrons' permittivity of 4.2 to 4.3 that our DFT code gives in r²SCAN.", "Counted from the valence band's top, as the known error's measurements of such crystals are too, a shift tells as much of that top as of the atom's charge. Counted from the Fermi level, as most spectra are, the line would lie higher by up to that top's real distance from the conduction band. The top is r²SCAN's, whose error differs between kinds of state, so a small shift between two crystals with unlike tops may be the functional's.", "A positive shift is a higher binding energy than the reference's. The initial-state part is from the level's depth in the ground state, and the screening part is positive where the hole is screened less well than in the reference. Satellites, vibrations and surfaces are left out.", "The level's depth is from the crystal's own cell, and the screening part from two runs of the supercell with the same settings, with the hole and without. There the hole's atom is a species of its own, and the others may have softer PAW files.", "The reference was calculated at its measured structure.", "The remaining notes are on the crystal's structure and ground state.", "In a wide-gap oxide of Ti, V, Nb, Ta, Mo or W, the gap in r²SCAN is typically 0 to 15% below the measured edge of absorption, by our tests."], "caution": "Some of these results are doubtful; see the notes after them.", "structure": {"origin_choice": 2, "cell": {"a": 5.8, "c": 32.116}, "sites": [["La", "16d", 0, 0.25, 0.0385], ["Mo", "8a", 0, 0.25, 0.375], ["O", "16e", 0.2439, 0, 0.25], ["O", "32g", 0.1667, 0.0816, 0.8398]], "relaxed_in": "r²SCAN", "starting_structure": "a calculated one from the Materials Project"}, "values": {"binding_energy_from_the_valence_band_top_eV": 230.32, "binding_energy_shift_eV": 2.42, "initial_state_part_eV": 0.68, "screening_part_eV": 1.74, "counted_from": "the valence band's top", "reference_counted_from": "the Fermi level"}, "ground_state": {"method": "r²SCAN", "program": "our DFT code", "energy_above_hull_meV_per_atom": 0, "magnetic_order": "none"}, "notes_on_the_results": {"notes": ["In r²SCAN, whose gaps are usually too narrow, the hole pulls an empty level down to the valence band, and 0.1 electrons fall into it. That makes the energy less sure than usual. If a real hole does so too, its line has satellites, and this is the energy of its best screened part."]}, "run_times": {"this_property": ["Our DFT code, r²SCAN DFPT permittivity and Born charges with their ground state (36 atoms, 25 k-points, further k-points of its own for the field's response): 31 s on 16 vCPUs (AMD EPYC).", "pydefect, image-charge correction: 2 s on 4 vCPUs (AMD EPYC).", "Its runs, timed or not, include those on its reference."]}}